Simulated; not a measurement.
{"formula": "Gd5Pb3", "space_group": "P6_3/mcm", "property": "shifts of the vibrations at Γ with pressure", "method": {"name": "harmonic modes at Γ, from force constants by displacements in r²SCAN, in cells with 2% less and more volume, with the shape and atoms relaxed, in the same magnetic order", "program": "The DFT code, with our own scripts for the modes and their slopes", "known_error": "In our only test on a metal, Sb, the slope was nearly twice the measured one, while in 14 insulators without moments, half of 62 measured slopes, all under 10 cm⁻¹ per GPa, were met within 0.4."}, "notes": ["A Grüneisen parameter is −d ln ν/d ln V, and a slope is that times the frequency over the bulk modulus, both at zero pressure and 0 K.", "Under 50 cm⁻¹ neither a Grüneisen parameter nor a slope counts as a value, since a small error in the forces can change them much.", "In our tests, two codes' Grüneisen parameters differed by up to 0.15 for lines above 170 cm⁻¹, and mostly by up to 0.4 for those from 90 to 150, and none under 90 was compared. For a line near 90 cm⁻¹ that pressure softens fast, they were −5.9 and −4.4.", "In our tests on 20 non-magnetic metals in r²SCAN, 1.5 times the k-points along each axis changed the highest line's Grüneisen parameter by 3% or less in 18, and by 10 and 14% in the other two.", "The k-points can move a metal's low modes far: in our tests a denser mesh raised one by half in one metal, and made a large imaginary one real in another.", "The vibrations are calculated without spin–orbit coupling, which can shift them with such heavy atoms.", "The remaining notes are on the crystal's structure and ground state.", "r²SCAN can choose the wrong magnetic order in a metal."], "caution": "Some of these results are doubtful; see the notes after them.", "values": {"highest_mode_slope_cm-1_per_GPa": 3.9, "highest_mode_gruneisen_parameter": 1.5, "least_gruneisen_parameter_of_modes_from_50_cm-1": 0.8, "modes": [{"frequency_cm-1": 49, "symmetry": "E1g", "allowed_in": "Raman", "gruneisen_parameter": null, "slope_cm-1_per_GPa": null, "kinetic_energy_and_motion": "Pb 58%, Gd 42%"}, {"frequency_cm-1": 52, "symmetry": "E2u", "allowed_in": "neither Raman nor infrared", "gruneisen_parameter": 1.4, "slope_cm-1_per_GPa": 1.2, "kinetic_energy_and_motion": "Pb 62%, Gd 38%"}, {"frequency_cm-1": 53, "symmetry": "B1u", "allowed_in": "neither Raman nor infrared", "gruneisen_parameter": 1.3, "slope_cm-1_per_GPa": 1.2, "kinetic_energy_and_motion": "Gd 52%, Pb 48%"}, {"frequency_cm-1": 55, "symmetry": "E2g", "allowed_in": "Raman", "gruneisen_parameter": 0.8, "slope_cm-1_per_GPa": 0.8, "kinetic_energy_and_motion": "Pb 58%, Gd 42%"}, {"frequency_cm-1": 61, "symmetry": "E1g", "allowed_in": "Raman", "gruneisen_parameter": 1.9, "slope_cm-1_per_GPa": 2.1, "kinetic_energy_and_motion": "Gd 97%"}, {"frequency_cm-1": 61, "symmetry": "E2g", "allowed_in": "Raman", "gruneisen_parameter": 1.4, "slope_cm-1_per_GPa": 1.5, "kinetic_energy_and_motion": "Gd 88%"}, {"frequency_cm-1": 65, "symmetry": "A2g", "allowed_in": "neither Raman nor infrared", "gruneisen_parameter": 1.3, "slope_cm-1_per_GPa": 1.5, "kinetic_energy_and_motion": "Pb 71%, Gd 29%"}, {"frequency_cm-1": 66, "symmetry": "B2g", "allowed_in": "neither Raman nor infrared", "gruneisen_parameter": 1.3, "slope_cm-1_per_GPa": 1.6, "kinetic_energy_and_motion": "Pb 54%, Gd 46%"}, {"frequency_cm-1": 68, "symmetry": "A1g", "allowed_in": "Raman", "gruneisen_parameter": 0.9, "slope_cm-1_per_GPa": 1.1, "kinetic_energy_and_motion": "Gd 51%, Pb 49%"}, {"frequency_cm-1": 69, "symmetry": "A2u", "allowed_in": "infrared", "gruneisen_parameter": 1.7, "slope_cm-1_per_GPa": 2.1, "kinetic_energy_and_motion": "Gd 78%, Pb 22%"}, {"frequency_cm-1": 70, "symmetry": "E1u", "allowed_in": "infrared", "gruneisen_parameter": 1.1, "slope_cm-1_per_GPa": 1.4, "kinetic_energy_and_motion": "Gd 64%, Pb 36%"}, {"frequency_cm-1": 74, "symmetry": "B2u", "allowed_in": "neither Raman nor infrared", "gruneisen_parameter": 1.5, "slope_cm-1_per_GPa": 2.0, "kinetic_energy_and_motion": "Pb 68%, Gd 32%"}, {"frequency_cm-1": 78, "symmetry": "E2u", "allowed_in": "neither Raman nor infrared", "gruneisen_parameter": 2.2, "slope_cm-1_per_GPa": 3.1, "kinetic_energy_and_motion": "Gd 76%, Pb 24%"}, {"frequency_cm-1": 80, "symmetry": "B1g", "allowed_in": "neither Raman nor infrared", "gruneisen_parameter": 1.5, "slope_cm-1_per_GPa": 2.1, "kinetic_energy_and_motion": "Gd 100%"}, {"frequency_cm-1": 81, "symmetry": "E1u", "allowed_in": "infrared", "gruneisen_parameter": 1.2, "slope_cm-1_per_GPa": 1.8, "kinetic_energy_and_motion": "Gd 61%, Pb 39%"}, {"frequency_cm-1": 88, "symmetry": "E2g", "allowed_in": "Raman", "gruneisen_parameter": 1.2, "slope_cm-1_per_GPa": 1.9, "kinetic_energy_and_motion": "Pb 54%, Gd 46%"}, {"frequency_cm-1": 89, "symmetry": "A2u", "allowed_in": "infrared", "gruneisen_parameter": 1.6, "slope_cm-1_per_GPa": 2.6, "kinetic_energy_and_motion": "Gd 67%, Pb 33%"}, {"frequency_cm-1": 91, "symmetry": "B2g", "allowed_in": "neither Raman nor infrared", "gruneisen_parameter": 2.3, "slope_cm-1_per_GPa": 3.7, "kinetic_energy_and_motion": "Gd 54%, Pb 46%"}, {"frequency_cm-1": 92, "symmetry": "E2u", "allowed_in": "neither Raman nor infrared", "gruneisen_parameter": 1.8, "slope_cm-1_per_GPa": 3.0, "kinetic_energy_and_motion": "Gd 86%"}, {"frequency_cm-1": 102, "symmetry": "E1g", "allowed_in": "Raman", "gruneisen_parameter": 2.0, "slope_cm-1_per_GPa": 3.6, "kinetic_energy_and_motion": "Gd 60%, Pb 40%"}, {"frequency_cm-1": 104, "symmetry": "B1u", "allowed_in": "neither Raman nor infrared", "gruneisen_parameter": 1.4, "slope_cm-1_per_GPa": 2.5, "kinetic_energy_and_motion": "Gd 53%, Pb 47%"}, {"frequency_cm-1": 106, "symmetry": "A1g", "allowed_in": "Raman", "gruneisen_parameter": 1.5, "slope_cm-1_per_GPa": 2.9, "kinetic_energy_and_motion": "Pb 51%, Gd 49%"}, {"frequency_cm-1": 108, "symmetry": "E2g", "allowed_in": "Raman", "gruneisen_parameter": 1.8, "slope_cm-1_per_GPa": 3.4, "kinetic_energy_and_motion": "Gd 52%, Pb 48%"}, {"frequency_cm-1": 114, "symmetry": "E1u", "allowed_in": "infrared", "gruneisen_parameter": 1.9, "slope_cm-1_per_GPa": 3.9, "kinetic_energy_and_motion": "Gd 51%, Pb 49%"}, {"frequency_cm-1": 121, "symmetry": "A2g", "allowed_in": "neither Raman nor infrared", "gruneisen_parameter": 1.2, "slope_cm-1_per_GPa": 2.6, "kinetic_energy_and_motion": "Gd 93%"}, {"frequency_cm-1": 131, "symmetry": "E1u", "allowed_in": "infrared", "gruneisen_parameter": 1.5, "slope_cm-1_per_GPa": 3.5, "kinetic_energy_and_motion": "Gd 68%, Pb 32%"}, {"frequency_cm-1": 131, "symmetry": "B2u", "allowed_in": "neither Raman nor infrared", "gruneisen_parameter": 1.6, "slope_cm-1_per_GPa": 3.6, "kinetic_energy_and_motion": "Gd 68%, Pb 32%"}, {"frequency_cm-1": 133, "symmetry": "E2g", "allowed_in": "Raman", "gruneisen_parameter": 1.5, "slope_cm-1_per_GPa": 3.6, "kinetic_energy_and_motion": "Gd 71%, Pb 29%"}, {"frequency_cm-1": 135, "symmetry": "B1u", "allowed_in": "neither Raman nor infrared", "gruneisen_parameter": 1.2, "slope_cm-1_per_GPa": 3.0, "kinetic_energy_and_motion": "Gd 96%"}, {"frequency_cm-1": 145, "symmetry": "A2g", "allowed_in": "neither Raman nor infrared", "gruneisen_parameter": 1.5, "slope_cm-1_per_GPa": 3.9, "kinetic_energy_and_motion": "Gd 78%, Pb 22%"}], "bulk_modulus_GPa": 56, "percent_change_of_axes_for_1_percent_of_volume": {"a": 0.29, "c": 0.43}}, "structure": {"cell": {"a": 9.24, "c": 6.613}, "sites": [["Gd", "4d", "1/3", "2/3", 0], ["Gd", "6g", 0.259, 0, 0.25], ["Pb", "6g", 0.6166, 0, 0.25]], "relaxed_in": "r²SCAN", "starting_structure": "a calculated one from the Materials Project"}, "ground_state": {"method": "r²SCAN", "program": "dft", "energy_above_hull_meV_per_atom": 0, "magnetic_order": "ferromagnetic"}, "notes_on_the_results": {"notes": ["If it's really a metal, free electrons largely hide the infrared lines.", "A separate calculation of its harmonic spectrum, by frozen waves, found no imaginary mode at its own wavevectors."]}, "run_times": {"this_property": ["r²SCAN relaxation in a fixed cell, 5 runs (16 atoms, 216 k-points, spin-polarised): from 22 s to 49 s (both of those: 1 step) on 16 vCPUs, summing to 3.2 min.", "r²SCAN finite-difference Γ-point phonons with their ground state, 3 runs (16 atoms, 216 k-points, spin-polarised): 12 to 15 min each on 16 vCPUs (AMD EPYC), summing to 41 min.", "Together these used 12 vCPU-hours."]}}